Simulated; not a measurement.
{"material": "amorphous SiO₂/largely crystalline HfO₂ with an oxide layer of 75% Sc and 25% Y", "family": "dipole layers between amorphous silica and largely crystalline hafnia", "design": {"dopant": "Y", "codopant": "Sc", "share": 75}, "added_cations_1e14_per_cm2": {"Sc": 5.44, "Y": 1.81}, "method": "Learned potentials made this structure. NEP89 quenched the two films, and PET-MAD relaxed them, and then, with every mass set to 25 u, melted the middle of the stack at 5000 K, held it at 3200 K for 4.5 ps, cooled it to 1400 K in 9 ps and then to 100 K, and relaxed it. r²SCAN at 500 eV (PAW, Γ point, dipole correction) then relaxed it for up to 12 steps, towards 0.12 eV/Å. Atoms tagged 0 stayed where the potentials put them, and those tagged 2 moved as one body. The undoped stacks' and crystalline oxides' values were calculated beforehand in the DFT code, with the same PAW files. A threshold shift is the vacuum step of a blank, which is the same stack with a layer of HfO₂, less this stack's.", "check_against_measurements": "This method missed its check: for six elements, differences between mean shifts were 0.32 V off, where 0.25 was allowed and predicting no change gives 0.44. That supports a large change's direction, and not its size. The other quantities are unchecked. Measured with Sc alone, in other stacks: −0.05 V for a whole film of its oxide, with fixed charge taken out (Adachi et al., ECS Transactions 11(4), 157, 2007). Measured with Y alone, in other stacks: −0.14 V for 0.1 nm of its oxide, and −0.22 V for 0.7 nm (Zheng et al., IEEE Transactions on Electron Devices, 2022).", "limits": "There is no silicon channel, gate metal or fixed charge, and the layer was put at the interface by hand. The potentials have no explicit long-range electrostatics. PET-MAD's energies favour large dipoles more than r²SCAN's do, so it probably exaggerates differences between layers. The slab's free faces can set its gap. The melt's height is fixed by an assumed volume for each oxide, which the added thickness mostly repeats.", "note": "This is one small glass. Its step scatters from glass to glass by 0.6 to 1.2 V, depending on the layer, so only the mean of many is a prediction. A state's shares are as the DFT code divides it among the atoms, and another division would give other shares.", "zero_of_the_shifts": "The blank only adds HfO₂ to HfO₂, which should shift nothing, yet its vacuum step lies 0.26 ± 0.05 V from that of the stack with no layer, for an unknown cause. So the zero of these shifts is unsure by about that much, and those from the blank were mostly more negative than the measured ones. This layer's mean shift is negative from the blank and positive from the stack with no layer, so the calculation doesn't show which way it moves a threshold.", "threshold_shift_of_all_cells_V": {"mean": -0.136, "standard_error": 0.066, "cells": 128, "mean_from_the_stack_with_no_layer": 0.129}, "r2SCAN": {"vacuum_step_hafnia_less_silica_eV": -1.915, "slab_gap_eV": 4.031, "highest_filled_state_shares": {"Si": 0.03, "O": 0.95, "Hf": 0.0, "Sc": 0.01, "Y": 0.0}, "lowest_empty_state_shares": {"Si": 0.0, "O": 0.42, "Hf": 0.58, "Sc": 0.01, "Y": 0.0}, "threshold_shift_V": -0.227, "largest_force_left_eV_per_angstrom": 0.346, "dopants": {"Sc": {"effective_coordination_number": 4.6, "oxygen_bond_angstrom": 2.063, "share_of_its_oxygens_on_Si": 0.65, "share_of_its_oxygens_on_Hf": 0.43}, "Y": {"effective_coordination_number": 5.26, "oxygen_bond_angstrom": 2.329, "share_of_its_oxygens_on_Si": 0.33, "share_of_its_oxygens_on_Hf": 0.67}}, "Si_O_Si_bridges": 38, "oxygens_on_one_Si": 20, "O_O_bonds": 0}, "structure_from_the_learned_potentials": {"cell_angstrom": [10.5, 10.5, 29.0], "elements": "Si Si O O O Si O Si Si O O Si O O Si O O O O O O Si O O Si Si Si Si O O O Si O O O O Si O Si O O O O O Si O O O Si O O Si O Si O O Si O O O Si O Si O O O O O Si O Si O Hf O Hf O O O O O O O O O Hf Hf Hf Hf O O O O O O O Hf Hf Hf O O O O O Hf Hf O O O O Hf O Hf O O O Hf O Hf Hf O Hf O O Hf O O O O Hf Hf Hf O Hf O O O O O Hf O Hf O O O Sc Y Sc O O O O O Sc O Y O O Sc Sc Sc O O O O", "tags": "11010011101110000100101101000010011000100000001101111100010111110011101111111111112121212122211211222122222122221212212212121221212111212111122211111111111111111111", "positions_angstrom": [[10.146, 4.812, 15.731], [5.76, 7.557, 9.66], [6.332, 1.3, 5.347], [4.116, 10.01, 15.969], [5.314, 8.679, 8.554], [4.929, 1.329, 6.201], [5.686, 0.908, 12.487], [7.451, 3.198, 10.475], [3.565, 8.656, 15.187], [9.841, 3.925, 7.074], [6.245, 2.114, 10.185], [9.351, 9.484, 13.244], [2.342, 5.451, 10.299], [1.359, 10.039, 5.594], [8.41, 9.022, 7.541], [3.289, 8.158, 5.774], [5.456, 6.79, 6.57], [6.724, 4.202, 11.565], [3.045, 9.826, 7.787], [9.927, 9.384, 7.112], [4.544, 6.615, 10.171], [8.284, 3.799, 7.536], [3.674, 2.046, 11.304], [0.26, 8.666, 12.784], [10.483, 0.13, 6.239], [1.838, 9.023, 12.602], [7.74, 1.018, 6.121], [6.879, 6.454, 7.265], [4.402, 2.863, 6.281], [0.426, 1.409, 7.109], [1.205, 2.641, 12.032], [3.821, 6.833, 6.553], [3.861, 0.31, 5.51], [7.066, 0.287, 14.783], [8.884, 5.802, 15.788], [8.003, 7.577, 6.936], [0.567, 2.962, 7.5], [3.082, 6.84, 8.031], [2.385, 1.524, 12.15], [7.867, 2.301, 7.108], [8.279, 9.181, 9.133], [9.19, 0.723, 5.368], [6.716, 6.516, 8.884], [3.444, 5.372, 5.927], [4.472, 10.071, 8.56], [1.948, 3.514, 6.926], [8.777, 8.18, 14.138], [4.576, 0.029, 10.118], [2.856, 9.693, 6.156], [0.326, 4.535, 17.196], [8.799, 2.651, 11.142], [3.491, 5.813, 9.22], [6.548, 8.247, 10.872], [7.27, 4.192, 13.124], [8.104, 3.951, 9.128], [0.556, 2.949, 9.118], [3.469, 4.04, 6.876], [2.031, 10.451, 11.823], [7.447, 10.14, 6.903], [2.576, 9.252, 14.013], [6.338, 1.426, 13.893], [4.726, 7.792, 14.528], [2.132, 5.993, 11.832], [0.625, 5.419, 12.112], [3.98, 4.497, 8.381], [5.157, 0.792, 7.734], [2.356, 7.623, 11.908], [8.513, 9.671, 11.848], [5.098, 1.297, 11.006], [7.414, 4.981, 6.84], [8.152, 8.586, 10.68], [8.993, 7.256, 11.015], [7.514, 9.147, 19.05], [9.716, 9.545, 16.259], [7.725, 5.761, 19.507], [10.149, 3.35, 14.978], [2.45, 3.459, 15.706], [7.412, 4.161, 18.341], [4.144, 4.152, 18.553], [0.72, 9.482, 18.749], [4.196, 5.366, 16.054], [9.344, 3.025, 20.033], [2.336, 9.645, 23.644], [4.379, 1.894, 17.333], [2.333, 2.961, 22.119], [3.982, 5.95, 19.582], [5.833, 8.21, 22.124], [7.693, 2.174, 19.212], [4.084, 6.807, 21.638], [7.252, 9.268, 17.005], [9.335, 9.641, 23.649], [7.583, 9.329, 21.832], [2.333, 1.585, 23.591], [9.207, 8.198, 20.024], [2.669, 1.778, 13.73], [4.086, 0.296, 23.216], [3.079, 1.572, 15.673], [0.482, 7.358, 19.371], [2.334, 6.835, 23.594], [0.584, 9.328, 21.829], [0.587, 6.808, 21.638], [5.598, 10.416, 18.637], [0.584, 4.078, 21.826], [5.834, 2.962, 22.119], [7.585, 0.294, 23.217], [2.332, 4.394, 23.645], [7.582, 6.809, 21.638], [0.03, 7.383, 17.377], [4.083, 1.558, 21.635], [7.584, 5.545, 23.218], [0.586, 1.557, 21.633], [9.334, 2.961, 22.118], [2.405, 8.058, 20.074], [5.835, 4.39, 23.648], [5.859, 2.539, 19.994], [4.084, 5.545, 23.22], [7.585, 1.557, 21.634], [6.013, 0.338, 16.578], [0.585, 5.544, 23.216], [9.334, 6.832, 23.592], [0.487, 3.989, 19.096], [4.084, 4.079, 21.831], [0.332, 2.018, 18.232], [9.334, 8.211, 22.123], [7.755, 7.178, 18.128], [4.087, 9.331, 21.827], [9.334, 1.581, 23.587], [2.524, 7.821, 16.153], [2.335, 8.211, 22.122], [4.011, 2.205, 19.3], [0.585, 0.296, 23.215], [5.903, 8.43, 20.108], [4.146, 9.15, 19.399], [1.415, 0.607, 16.142], [5.833, 9.639, 23.653], [2.891, 0.398, 19.346], [9.335, 4.392, 23.646], [2.146, 2.883, 19.978], [8.73, 7.8, 16.325], [7.244, 1.851, 17.197], [0.865, 0.761, 19.573], [5.835, 1.579, 23.586], [7.585, 4.079, 21.829], [5.831, 6.83, 23.594], [1.044, 9.186, 16.794], [9.677, 1.218, 15.764], [9.562, 6.63, 12.769], [9.811, 5.588, 19.595], [5.215, 1.926, 15.021], [9.776, 0.372, 13.864], [3.016, 5.236, 12.984], [5.834, 5.608, 20.01], [10.461, 3.585, 10.802], [7.383, 2.638, 13.643], [5.647, 3.829, 16.844], [8.54, 0.349, 19.235], [6.214, 4.848, 14.168], [1.518, 3.777, 13.918], [2.266, 5.596, 16.628], [4.575, 5.882, 14.207], [0.932, 5.559, 14.976], [1.898, 5.651, 18.912], [8.657, 4.978, 13.1], [4.217, 7.468, 18.368]]}, "structure_after_r2SCAN": {"cell_angstrom": [10.5, 10.5, 29.0], "elements": "Si Si O O O Si O Si Si O O Si O O Si O O O O O O Si O O Si Si Si Si O O O Si O O O O Si O Si O O O O O Si O O O Si O O Si O Si O O Si O O O Si O Si O O O O O Si O Si O Hf O Hf O O O O O O O O O Hf Hf Hf Hf O O O O O O O Hf Hf Hf O O O O O Hf Hf O O O O Hf O Hf O O O Hf O Hf Hf O Hf O O Hf O O O O Hf Hf Hf O Hf O O O O O Hf O Hf O O O Sc Y Sc O O O O O Sc O Y O O Sc Sc Sc O O O O", "tags": "11010011101110000100101101000010011000100000001101111100010111110011101111111111112121212122211211222122222122221212212212121221212111212111122211111111111111111111", "positions_angstrom": [[10.514, 4.99, 15.414], [5.769, 7.563, 9.658], [6.332, 1.3, 5.347], [4.333, 10.089, 15.747], [5.314, 8.679, 8.554], [4.929, 1.329, 6.201], [5.72, 1.103, 12.232], [7.368, 3.062, 10.314], [3.762, 8.745, 14.938], [9.841, 3.925, 7.074], [6.112, 2.14, 9.854], [9.408, 9.639, 13.087], [2.301, 5.564, 10.259], [1.359, 10.039, 5.594], [8.41, 9.022, 7.541], [3.289, 8.158, 5.774], [5.456, 6.79, 6.57], [6.672, 4.027, 11.459], [3.045, 9.826, 7.787], [9.927, 9.384, 7.112], [4.567, 6.598, 10.17], [8.284, 3.799, 7.536], [3.623, 2.176, 11.023], [0.336, 8.799, 12.725], [10.483, 0.13, 6.239], [1.897, 9.17, 12.474], [7.74, 1.018, 6.121], [6.879, 6.454, 7.265], [4.402, 2.863, 6.281], [0.426, 1.409, 7.109], [1.211, 2.78, 11.933], [3.821, 6.833, 6.553], [3.861, 0.31, 5.51], [7.064, 0.197, 14.396], [9.353, 6.056, 15.046], [8.003, 7.577, 6.936], [0.567, 2.962, 7.5], [3.082, 6.84, 8.031], [2.387, 1.665, 11.95], [7.867, 2.301, 7.108], [8.279, 9.181, 9.133], [9.19, 0.723, 5.368], [6.716, 6.516, 8.884], [3.444, 5.372, 5.927], [4.472, 10.071, 8.56], [1.948, 3.514, 6.926], [8.77, 8.341, 13.93], [4.513, 0.01, 10.109], [2.856, 9.693, 6.156], [0.245, 4.624, 16.962], [8.654, 2.336, 10.929], [3.493, 5.818, 9.209], [6.562, 8.241, 10.878], [7.532, 4.124, 12.855], [8.104, 3.951, 9.128], [0.556, 2.949, 9.118], [3.469, 4.04, 6.876], [2.019, 10.597, 11.683], [7.447, 10.14, 6.903], [2.695, 9.423, 13.868], [6.486, 1.466, 13.604], [4.895, 7.939, 14.172], [2.262, 6.18, 11.772], [0.833, 5.65, 12.312], [3.98, 4.497, 8.381], [5.157, 0.792, 7.734], [2.471, 7.81, 11.77], [8.55, 9.804, 11.713], [5.028, 1.388, 10.793], [7.414, 4.981, 6.84], [8.161, 8.622, 10.671], [9.021, 7.325, 11.065], [7.704, 9.22, 18.743], [9.92, 9.684, 15.933], [7.877, 5.786, 19.113], [10.496, 3.543, 14.635], [2.768, 3.505, 15.592], [7.566, 4.242, 17.887], [4.224, 4.337, 18.044], [0.943, 9.588, 18.385], [4.595, 5.46, 15.57], [9.436, 3.171, 19.658], [2.497, 9.774, 23.257], [4.688, 1.968, 17.021], [2.495, 3.09, 21.732], [4.166, 6.057, 19.255], [5.994, 8.339, 21.737], [7.863, 2.232, 18.825], [4.245, 6.936, 21.251], [7.486, 9.358, 16.706], [9.497, 9.77, 23.262], [7.745, 9.458, 21.444], [2.494, 1.714, 23.204], [9.405, 8.329, 19.651], [2.858, 1.948, 13.489], [4.247, 0.425, 22.829], [3.315, 1.621, 15.407], [0.666, 7.454, 18.992], [2.496, 6.964, 23.207], [0.746, 9.457, 21.441], [0.748, 6.936, 21.25], [5.868, 10.489, 18.313], [0.745, 4.207, 21.439], [5.995, 3.091, 21.732], [7.746, 0.423, 22.83], [2.493, 4.522, 23.258], [7.744, 6.938, 21.251], [0.176, 7.5, 17.038], [4.244, 1.686, 21.248], [7.746, 5.674, 22.83], [0.748, 1.686, 21.246], [9.496, 3.09, 21.731], [2.615, 8.175, 19.684], [5.997, 4.519, 23.261], [6.025, 2.677, 19.596], [4.245, 5.674, 22.832], [7.747, 1.686, 21.247], [6.25, 0.41, 16.262], [0.746, 5.673, 22.829], [9.496, 6.961, 23.204], [0.609, 4.112, 18.792], [4.246, 4.208, 21.444], [0.446, 2.102, 17.905], [9.496, 8.34, 21.736], [7.928, 7.222, 17.771], [4.249, 9.46, 21.44], [9.496, 1.71, 23.2], [2.781, 7.922, 15.94], [2.497, 8.34, 21.734], [4.184, 2.389, 18.904], [0.746, 0.425, 22.828], [6.042, 8.492, 19.728], [4.333, 9.244, 18.945], [1.638, 0.723, 15.911], [5.995, 9.768, 23.266], [3.128, 0.538, 18.922], [9.496, 4.52, 23.259], [2.306, 2.993, 19.6], [8.934, 7.967, 16.0], [7.594, 1.876, 16.783], [1.093, 0.857, 19.198], [5.997, 1.708, 23.199], [7.746, 4.208, 21.442], [5.993, 6.959, 23.207], [1.259, 9.267, 16.424], [9.954, 1.426, 15.575], [9.603, 6.617, 12.784], [9.948, 5.714, 19.307], [5.427, 2.058, 14.739], [9.83, 0.549, 13.672], [3.316, 5.396, 12.764], [5.994, 5.628, 19.685], [10.219, 3.491, 10.787], [7.62, 2.623, 13.503], [5.931, 3.882, 16.317], [8.72, 0.433, 18.917], [6.704, 4.987, 13.962], [1.848, 3.945, 13.687], [2.819, 5.473, 16.436], [4.995, 6.047, 13.766], [1.45, 5.621, 14.927], [2.053, 5.736, 18.607], [8.953, 4.733, 12.421], [4.432, 7.498, 17.988]]}, "run_times": ["melt and quench of 2 cells with the learned potential PET-MAD, 64 runs (164 atoms): 3,015 to 5,520 s each on 4 vCPUs (AMD EPYC, Intel Xeon).", "r²SCAN relaxation, 128 runs (164 atoms): 101 to 997 s each on 16 vCPUs (AMD EPYC, Intel Xeon).", "HSE06 single point, 4 runs (164 atoms): 421 to 898 s each on 16 vCPUs (AMD EPYC, Intel Xeon)."]}